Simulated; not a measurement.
{"material": "amorphous CaO on GaAs", "family": "amorphous insulators on silicon, germanium and other cubic channels", "design": {"channel": "GaAs", "host": "Ca", "guest": null, "share": 0.1, "nitrogen": 0}, "what": "one periodic stack of amorphous CaO and GaAs(001), with two interfaces", "formula": "Ca71Ga48As40O83", "method": "A stack is periodic, with two abrupt interfaces on GaAs(001), and has no native oxide, interlayer, hydrogen or fixed charge. Both of the channel's faces end in Ga. The insulator has just enough extra anions to take the electrons of the faces' cut bonds. The insulator was melted and quenched between the faces by the learned potential PET-MAD, with every mass set to 25 u, under restraints that keep the channel whole, its back bonds free of anions, the anions apart and the film unpolarised. Then r²SCAN relaxed it for up to about eight steps at one k-point, with the channel's inner planes held, and lined up the two sides by the potentials at their atoms. The insulator's edges are medians over 6 cells of the glass alone, which PET-MAD quenched and r²SCAN relaxed. They are from PBE0 with 1/ε∞ of exact exchange, in one snapshot of PET-MAD's zero-point and 300 K vibrations. The channel's edges are HSE06's at r²SCAN's lattice, with the valence edge raised as spin–orbit coupling raises r²SCAN's. The code is our DFT code, but for the channel's lattice and spin–orbit shift and the glass's ε∞, which are VASP's.", "check_against_measurements": {"summary": "This method failed its check, against internal photoemission from one group on 12 channels and photoemission from seven groups on silicon. Between channels, a change in the insulator's conduction edge over the channel's valence edge was 0.68 eV off (root mean square), where 0.5 was allowed and predicting no change gives 0.70. A change of insulator was 0.69 eV off for electrons, against 0.64, and 0.87 for holes, against 0.92. Without silica, both were about twice as far off as predicting no change. Against internal photoemission, the conduction edges of insulators other than silica lay 0.5 eV too low on silicon, on average, and 0.5 eV too high on germanium. Barriers for holes were 0.7 eV too high on average, and Al₂O₃'s and HfO₂'s on silicon 0.9 to 2.3 eV too high. Nine of the alloy channels weren't compared, SiGe among them. The channel's gap, which the barrier for electrons subtracts, is unchecked, as are the density, the permittivity and the bonds.", "properties": {}}, "caveats": ["The potential feels no long-range field, and it sets where the ions near the interface end up, and so the interface's dipole. Melting eight pairs again in r²SCAN moved their mean barriers by up to 0.7 eV, and the standard errors leave that out.", "A stack has a gap if r²SCAN gives it over 0.3 eV at its one k-point. The others are averaged in, and the mean is unsound if they are the majority.", "By our own rule, a cell is partly crystallised if its cations' strongest Bragg peak is over half a perfect crystal's. Glassy ones have 0.15 to 0.4 of it, and some lie between.", "The hybrid's gaps of these glasses can miss those of real films by about 2 eV either way. Silica's is 9.9 eV against a measured 8.9 (Afanas'ev and Stesmans, 2000)."], "this_stack": {"electron_barrier_ev": 1.546, "hole_barrier_ev": 1.99, "r2scan_gap_at_one_k_point_ev": 1.854}, "mean_of_all_stacks": {"electron_barrier_ev": 1.295, "hole_barrier_ev": 2.241, "percent_with_a_gap": 100.0}, "partly_crystallised": false, "strongest_bragg_peak_of_the_cations": 0.279, "mean_atom_of_the_channel_faces": {"bonds_to_insulator_anions": 2.0, "bonds_to_insulator_cations": 0.0, "bonds_along_the_face": 0.0, "share_with_under_four_bonds": 0.0}, "largest_force_left_ev_angstrom": 0.257, "quench_ps": 13.8, "structure_from_learned_potential": {"lattice_angstrom": [[11.336, 0.0, 0.0], [0.0, 11.336, 0.0], [0.0, 0.0, 39.308]], "sites_fractional": [["Ga", 0.0194, 0.0381, 0.3607], ["Ga", 0.253, 0.2368, 0.3561], ["Ga", 0.9723, 0.4929, 0.3615], ["Ga", 0.2616, 0.7863, 0.3609], ["Ga", 0.4941, 0.9861, 0.3606], ["Ga", 0.7923, 0.2699, 0.3596], ["Ga", 0.5007, 0.5282, 0.3596], ["Ga", 0.7242, 0.7252, 0.3641], ["As", 0.1309, 0.386, 0.327], ["As", 0.3862, 0.1227, 0.3217], ["As", 0.1157, 0.882, 0.3256], ["As", 0.3686, 0.6399, 0.3239], ["As", 0.6255, 0.3781, 0.3279], ["As", 0.8825, 0.1313, 0.3218], ["As", 0.6306, 0.8734, 0.326], ["As", 0.8642, 0.6243, 0.3248], ["Ga", 0.0095, 0.2584, 0.2881], ["Ga", 0.2504, 0.9991, 0.288], ["Ga", 0.9967, 0.7484, 0.2891], ["Ga", 0.2516, 0.5048, 0.2885], ["Ga", 0.5066, 0.2553, 0.2881], ["Ga", 0.7506, 0.0009, 0.2885], ["Ga", 0.5025, 0.7553, 0.2882], ["Ga", 0.7462, 0.4981, 0.2883], ["As", 0.125, 0.125, 0.2524], ["As", 0.375, 0.375, 0.2524], ["As", 0.125, 0.625, 0.2524], ["As", 0.375, 0.875, 0.2524], ["As", 0.625, 0.125, 0.2524], ["As", 0.875, 0.375, 0.2524], ["As", 0.625, 0.625, 0.2524], ["As", 0.875, 0.875, 0.2524], ["Ga", 0.0, 0.0, 0.2163], ["Ga", 0.25, 0.25, 0.2163], ["Ga", 0.0, 0.5, 0.2163], ["Ga", 0.25, 0.75, 0.2163], ["Ga", 0.5, 0.0, 0.2163], ["Ga", 0.75, 0.25, 0.2163], ["Ga", 0.5, 0.5, 0.2163], ["Ga", 0.75, 0.75, 0.2163], ["As", 0.125, 0.375, 0.1803], ["As", 0.375, 0.125, 0.1803], ["As", 0.125, 0.875, 0.1803], ["As", 0.375, 0.625, 0.1803], ["As", 0.625, 0.375, 0.1803], ["As", 0.875, 0.125, 0.1803], ["As", 0.625, 0.875, 0.1803], ["As", 0.875, 0.625, 0.1803], ["Ga", 0.0, 0.25, 0.1442], ["Ga", 0.25, 0.0, 0.1442], ["Ga", 0.0, 0.75, 0.1442], ["Ga", 0.25, 0.5, 0.1442], ["Ga", 0.5, 0.25, 0.1442], ["Ga", 0.75, 0.0, 0.1442], ["Ga", 0.5, 0.75, 0.1442], ["Ga", 0.75, 0.5, 0.1442], ["As", 0.125, 0.125, 0.1082], ["As", 0.375, 0.375, 0.1082], ["As", 0.125, 0.625, 0.1082], ["As", 0.375, 0.875, 0.1082], ["As", 0.625, 0.125, 0.1082], ["As", 0.875, 0.375, 0.1082], ["As", 0.625, 0.625, 0.1082], ["As", 0.875, 0.875, 0.1082], ["Ga", 0.0041, 0.9951, 0.071], ["Ga", 0.2528, 0.2515, 0.0714], ["Ga", 0.9994, 0.5022, 0.0718], ["Ga", 0.2571, 0.7461, 0.0707], ["Ga", 0.5, 0.0018, 0.0714], ["Ga", 0.7503, 0.2513, 0.0712], ["Ga", 0.5034, 0.4952, 0.0707], ["Ga", 0.7537, 0.7533, 0.0709], ["As", 0.122, 0.3749, 0.0352], ["As", 0.3882, 0.1388, 0.0343], ["As", 0.1418, 0.8777, 0.0336], ["As", 0.3801, 0.6166, 0.033], ["As", 0.6344, 0.379, 0.0322], ["As", 0.8812, 0.1276, 0.0359], ["As", 0.6278, 0.8823, 0.0339], ["As", 0.8987, 0.6454, 0.035], ["Ga", 0.0214, 0.2312, 0.9985], ["Ga", 0.2515, 0.0244, 0.9996], ["Ga", 0.0522, 0.7438, 0.9924], ["Ga", 0.233, 0.5034, 0.9977], ["Ga", 0.5231, 0.2455, 0.9917], ["Ga", 0.7456, 0.0285, 0.9981], ["Ga", 0.5308, 0.7246, 1.0], ["Ga", 0.7656, 0.526, 0.0033], ["Ca", 0.2597, 0.0835, 0.4946], ["Ca", 0.7987, 0.5414, 0.5152], ["O", 0.5651, 0.2749, 0.8487], ["O", 0.3363, 0.1826, 0.8885], ["O", 0.5049, 0.9766, 0.5215], ["O", 0.9973, 0.8091, 0.953], ["Ca", 0.4749, 0.1535, 0.542], ["O", 0.085, 0.9609, 0.5034], ["O", 0.6306, 0.9603, 0.6065], ["Ca", 0.98, 0.2166, 0.6157], ["O", 0.9708, 0.9867, 0.4025], ["O", 0.2617, 0.9101, 0.7626], ["O", 0.8052, 0.5897, 0.6861], ["O", 0.9555, 0.3838, 0.6422], ["Ca", 0.1371, 0.481, 0.8506], ["O", 0.5412, 0.0241, 0.405], ["Ca", 0.1158, 0.1861, 0.8659], ["Ca", 0.2306, 0.5243, 0.4997], ["O", 0.1447, 0.5858, 0.6004], ["O", 0.2715, 0.0885, 0.5523], ["Ca", 0.2362, 0.7317, 0.783], ["Ca", 0.258, 0.0999, 0.7578], ["O", 0.2013, 0.1743, 0.8115], ["Ca", 0.7961, 0.7654, 0.9534], ["O", 0.7985, 0.9627, 0.9592], ["O", 0.1066, 0.5812, 0.7985], ["O", 0.4689, 0.5637, 0.9047], ["O", 0.5004, 0.751, 0.5639], ["Ca", 0.652, 0.8983, 0.548], ["Ca", 0.2636, 0.2599, 0.686], ["Ca", 0.267, 0.2629, 0.5816], ["O", 0.1303, 0.1463, 0.3751], ["O", 0.9933, 0.7533, 0.4599], ["Ca", 0.2679, 0.0581, 0.4133], ["Ca", 0.0234, 0.4772, 0.5659], ["O", 0.7924, 0.9711, 0.4678], ["Ca", 0.9952, 0.0183, 0.9457], ["Ca", 0.2273, 0.5464, 0.4035], ["O", 0.4703, 0.2788, 0.9488], ["O", 0.5547, 0.7334, 0.4564], ["Ca", 0.0886, 0.7808, 0.9004], ["Ca", 0.7827, 0.2938, 0.9498], ["Ca", 0.9214, 0.4356, 0.6994], ["Ca", 0.6663, 0.6401, 0.5734], ["O", 0.6087, 0.6278, 0.3805], ["O", 0.16, 0.1597, 0.4524], ["Ca", 0.8286, 0.5592, 0.883], ["O", 0.1474, 0.6257, 0.9759], ["O", 0.3442, 0.4376, 0.8456], ["O", 0.2288, 0.7445, 0.4062], ["Ca", 0.9732, 0.707, 0.6808], ["O", 0.7748, 0.5352, 0.4563], ["Ca", 0.3513, 0.3385, 0.4466], ["O", 0.3366, 0.2393, 0.3963], ["Ca", 0.1549, 0.4963, 0.744], ["Ca", 0.4725, 0.8253, 0.6192], ["Ca", 0.6285, 0.6689, 0.6752], ["O", 0.3602, 0.907, 0.3745], ["Ca", 0.9783, 0.5543, 0.4537], ["O", 0.1518, 0.3478, 0.8974], ["Ca", 0.2598, 0.2201, 0.9439], ["Ca", 0.348, 0.8884, 0.5465], ["O", 0.6819, 0.3096, 0.6281], ["O", 0.8244, 0.4807, 0.9622], ["O", 0.024, 0.591, 0.8907], ["Ca", 0.5654, 0.5424, 0.435], ["Ca", 0.1403, 0.4479, 0.6421], ["O", 0.9871, 0.2284, 0.5533], ["O", 0.8989, 0.7496, 0.6275], ["Ca", 0.8264, 0.1456, 0.52], ["O", 0.2832, 0.7795, 0.9002], ["Ca", 0.0646, 0.0419, 0.558], ["Ca", 0.3263, 0.6563, 0.94], ["O", 0.4523, 0.7616, 0.6726], ["O", 0.6579, 0.6361, 0.985], ["O", 0.8978, 0.3676, 0.3838], ["Ca", 0.3698, 0.2512, 0.8337], ["Ca", 0.9065, 0.8517, 0.5092], ["Ca", 0.7779, 0.3371, 0.438], ["O", 0.2825, 0.7109, 0.5178], ["Ca", 0.7466, 0.7513, 0.4575], ["Ca", 0.3048, 0.8642, 0.7093], ["O", 0.2833, 0.8288, 0.5972], ["O", 0.5132, 0.9726, 0.9039], ["Ca", 0.5263, 0.7702, 0.9], ["Ca", 0.5449, 0.3624, 0.4973], ["Ca", 0.6735, 0.3603, 0.5714], ["Ca", 0.4237, 0.8135, 0.4239], ["O", 0.3319, 0.9426, 0.4577], ["O", 0.6024, 0.5058, 0.5344], ["Ca", 0.0634, 0.2819, 0.4205], ["Ca", 0.5263, 0.033, 0.4693], ["O", 0.088, 0.5455, 0.6895], ["Ca", 0.8416, 0.9232, 0.6084], ["Ca", 0.5425, 0.4769, 0.8512], ["Ca", 0.0602, 0.2764, 0.7831], ["Ca", 0.0644, 0.3138, 0.5049], ["O", 0.4149, 0.5031, 0.4768], ["Ca", 0.1871, 0.0112, 0.646], ["O", 0.7465, 0.7361, 0.5205], ["O", 0.9705, 0.2565, 0.9549], ["O", 0.7436, 0.5053, 0.8331], ["Ca", 0.5856, 0.1456, 0.6231], ["Ca", 0.306, 0.6412, 0.5734], ["Ca", 0.3452, 0.402, 0.9024], ["O", 0.709, 0.687, 0.9087], ["Ca", 0.1805, 0.8127, 0.4761], ["O", 0.0021, 0.5044, 0.5087], ["Ca", 0.9965, 0.781, 0.4037], ["O", 0.5817, 0.3389, 0.4405], ["Ca", 0.0984, 0.7734, 0.6158], ["O", 0.161, 0.4348, 0.4476], ["O", 0.793, 0.7969, 0.4002], ["Ca", 0.0523, 0.454, 0.9348], ["O", 0.1972, 0.2883, 0.7389], ["O", 0.6581, 0.2307, 0.5293], ["O", 0.4211, 0.2, 0.4863], ["O", 0.7296, 0.3795, 0.9017], ["O", 0.2916, 0.0655, 0.6927], ["O", 0.7357, 0.1916, 0.3963], ["O", 0.8528, 0.9741, 0.5512], ["O", 0.9725, 0.3408, 0.832], ["O", 0.3245, 0.0212, 0.9582], ["Ca", 0.496, 0.6625, 0.5078], ["Ca", 0.9866, 0.05, 0.4581], ["Ca", 0.5147, 0.9736, 0.9589], ["O", 0.4687, 0.2645, 0.5915], ["O", 0.4157, 0.4844, 0.3969], ["O", 0.0191, 0.0108, 0.6138], ["Ca", 0.7672, 0.3189, 0.8481], ["O", 0.0314, 0.5812, 0.3956], ["Ca", 0.9168, 0.5096, 0.7996], ["O", 0.1294, 0.1191, 0.9832], ["O", 0.9219, 0.2414, 0.4672], ["O", 0.278, 0.6561, 0.7346], ["Ca", 0.5407, 0.2356, 0.3957], ["Ca", 0.8069, 0.5049, 0.631], ["O", 0.2101, 0.4006, 0.5426], ["Ca", 0.2865, 0.6309, 0.6802], ["O", 0.3373, 0.4385, 0.6612], ["O", 0.2596, 0.436, 0.9563], ["Ca", 0.7607, 0.9969, 0.4101], ["Ca", 0.5042, 0.415, 0.6328], ["O", 0.8218, 0.4995, 0.5726], ["O", 0.096, 0.0062, 0.8978], ["Ca", 0.5326, 0.1733, 0.8979], ["Ca", 0.3041, 0.9776, 0.9011], ["O", 0.9616, 0.4146, 0.7533], ["O", 0.6076, 0.5821, 0.6253], ["O", 0.4796, 0.7755, 0.9583], ["O", 0.154, 0.815, 0.669], ["O", 0.1715, 0.2317, 0.6317], ["Ca", 0.6287, 0.5246, 0.9349], ["O", 0.6424, 0.1391, 0.9775]]}, "structure_after_r2scan": {"lattice_angstrom": [[11.336, 0.0, 0.0], [0.0, 11.336, 0.0], [0.0, 0.0, 39.308]], "sites_fractional": [["Ga", 0.0081, 0.0264, 0.3613], ["Ga", 0.242, 0.2256, 0.3589], ["Ga", 0.9635, 0.4804, 0.3626], ["Ga", 0.2536, 0.7738, 0.361], ["Ga", 0.4824, 0.9755, 0.3632], ["Ga", 0.7787, 0.2604, 0.3598], ["Ga", 0.4942, 0.519, 0.3598], ["Ga", 0.7124, 0.7153, 0.3655], ["As", 0.1262, 0.379, 0.3282], ["As", 0.3817, 0.1194, 0.3236], ["As", 0.1115, 0.8762, 0.3257], ["As", 0.366, 0.6349, 0.3238], ["As", 0.6219, 0.3748, 0.3275], ["As", 0.8763, 0.1259, 0.3221], ["As", 0.6238, 0.8688, 0.3273], ["As", 0.8597, 0.6194, 0.3261], ["Ga", 0.0053, 0.2536, 0.2887], ["Ga", 0.2477, 0.9961, 0.2889], ["Ga", 0.9924, 0.744, 0.2895], ["Ga", 0.2476, 0.5001, 0.2891], ["Ga", 0.5023, 0.2511, 0.2887], ["Ga", 0.746, 0.9963, 0.2891], ["Ga", 0.4995, 0.7521, 0.2884], ["Ga", 0.7439, 0.4957, 0.2885], ["As", 0.125, 0.125, 0.2524], ["As", 0.375, 0.375, 0.2524], ["As", 0.125, 0.625, 0.2524], ["As", 0.375, 0.875, 0.2524], ["As", 0.625, 0.125, 0.2524], ["As", 0.875, 0.375, 0.2524], ["As", 0.625, 0.625, 0.2524], ["As", 0.875, 0.875, 0.2524], ["Ga", 0.0, 0.0, 0.2163], ["Ga", 0.25, 0.25, 0.2163], ["Ga", 0.0, 0.5, 0.2163], ["Ga", 0.25, 0.75, 0.2163], ["Ga", 0.5, 0.0, 0.2163], ["Ga", 0.75, 0.25, 0.2163], ["Ga", 0.5, 0.5, 0.2163], ["Ga", 0.75, 0.75, 0.2163], ["As", 0.125, 0.375, 0.1803], ["As", 0.375, 0.125, 0.1803], ["As", 0.125, 0.875, 0.1803], ["As", 0.375, 0.625, 0.1803], ["As", 0.625, 0.375, 0.1803], ["As", 0.875, 0.125, 0.1803], ["As", 0.625, 0.875, 0.1803], ["As", 0.875, 0.625, 0.1803], ["Ga", 0.0, 0.25, 0.1442], ["Ga", 0.25, 0.0, 0.1442], ["Ga", 0.0, 0.75, 0.1442], ["Ga", 0.25, 0.5, 0.1442], ["Ga", 0.5, 0.25, 0.1442], ["Ga", 0.75, 0.0, 0.1442], ["Ga", 0.5, 0.75, 0.1442], ["Ga", 0.75, 0.5, 0.1442], ["As", 0.125, 0.125, 0.1082], ["As", 0.375, 0.375, 0.1082], ["As", 0.125, 0.625, 0.1082], ["As", 0.375, 0.875, 0.1082], ["As", 0.625, 0.125, 0.1082], ["As", 0.875, 0.375, 0.1082], ["As", 0.625, 0.625, 0.1082], ["As", 0.875, 0.875, 0.1082], ["Ga", 0.0033, 0.9947, 0.0714], ["Ga", 0.251, 0.2519, 0.0719], ["Ga", 0.9981, 0.5027, 0.0723], ["Ga", 0.2557, 0.7459, 0.071], ["Ga", 0.4983, 0.0023, 0.0718], ["Ga", 0.7479, 0.2517, 0.0715], ["Ga", 0.5019, 0.4956, 0.0709], ["Ga", 0.7515, 0.7539, 0.0713], ["As", 0.1165, 0.3713, 0.0365], ["As", 0.3831, 0.1368, 0.0352], ["As", 0.1365, 0.8748, 0.0346], ["As", 0.3743, 0.6138, 0.0339], ["As", 0.6287, 0.3759, 0.0328], ["As", 0.8747, 0.1231, 0.0373], ["As", 0.6221, 0.8787, 0.0349], ["As", 0.8924, 0.6422, 0.0359], ["Ga", 0.0131, 0.2272, 0.0005], ["Ga", 0.2447, 0.0219, 0.0011], ["Ga", 0.0414, 0.7382, 0.9947], ["Ga", 0.2252, 0.5, 0.9992], ["Ga", 0.514, 0.241, 0.9926], ["Ga", 0.7368, 0.0245, 0.9996], ["Ga", 0.5242, 0.7212, 0.0009], ["Ga", 0.7586, 0.5224, 0.0041], ["Ca", 0.2318, 0.0597, 0.499], ["Ca", 0.7795, 0.5236, 0.5156], ["O", 0.5444, 0.2738, 0.8506], ["O", 0.3178, 0.1759, 0.8894], ["O", 0.4767, 0.9505, 0.5259], ["O", 0.986, 0.8034, 0.9555], ["Ca", 0.4483, 0.1293, 0.5465], ["O", 0.0593, 0.9409, 0.5062], ["O", 0.6121, 0.9087, 0.6082], ["Ca", 0.9161, 0.2017, 0.622], ["O", 0.9611, 0.9721, 0.4031], ["O", 0.2328, 0.8866, 0.7656], ["O", 0.7863, 0.5814, 0.6904], ["O", 0.925, 0.3808, 0.6428], ["Ca", 0.1113, 0.4692, 0.8521], ["O", 0.5278, 0.0069, 0.4083], ["Ca", 0.1075, 0.1732, 0.8697], ["Ca", 0.2033, 0.4926, 0.5029], ["O", 0.1266, 0.5593, 0.6036], ["O", 0.2358, 0.0584, 0.5569], ["Ca", 0.2099, 0.7096, 0.7854], ["Ca", 0.2272, 0.0757, 0.7603], ["O", 0.1809, 0.1614, 0.8148], ["Ca", 0.786, 0.7602, 0.9544], ["O", 0.7879, 0.9582, 0.9606], ["O", 0.0786, 0.5624, 0.7996], ["O", 0.4572, 0.5584, 0.9052], ["O", 0.4764, 0.7111, 0.5652], ["Ca", 0.6265, 0.8604, 0.5497], ["Ca", 0.2477, 0.2399, 0.6902], ["Ca", 0.2357, 0.2259, 0.5882], ["O", 0.1162, 0.1365, 0.3763], ["O", 0.979, 0.7345, 0.4608], ["Ca", 0.2439, 0.0377, 0.4151], ["Ca", 0.0058, 0.458, 0.568], ["O", 0.7763, 0.953, 0.4703], ["Ca", 0.985, 0.0118, 0.949], ["Ca", 0.217, 0.5257, 0.4051], ["O", 0.4583, 0.272, 0.9499], ["O", 0.5268, 0.7045, 0.4578], ["Ca", 0.0762, 0.7745, 0.9028], ["Ca", 0.773, 0.2876, 0.9511], ["Ca", 0.8956, 0.4213, 0.7005], ["Ca", 0.6337, 0.5943, 0.5747], ["O", 0.5979, 0.6175, 0.3825], ["O", 0.1417, 0.1422, 0.4554], ["Ca", 0.815, 0.5549, 0.883], ["O", 0.1392, 0.6225, 0.9785], ["O", 0.3219, 0.4316, 0.8466], ["O", 0.2209, 0.725, 0.4053], ["Ca", 0.9607, 0.6941, 0.6864], ["O", 0.758, 0.517, 0.4566], ["Ca", 0.3175, 0.3045, 0.4524], ["O", 0.3187, 0.2189, 0.4004], ["Ca", 0.1315, 0.4755, 0.7458], ["Ca", 0.4581, 0.7822, 0.6224], ["Ca", 0.5956, 0.6208, 0.6818], ["O", 0.3465, 0.8983, 0.3759], ["Ca", 0.9621, 0.5364, 0.4542], ["O", 0.1359, 0.3411, 0.9002], ["Ca", 0.246, 0.2178, 0.9455], ["Ca", 0.3212, 0.8614, 0.5509], ["O", 0.7043, 0.2261, 0.6214], ["O", 0.8172, 0.4756, 0.9633], ["O", 0.0095, 0.5863, 0.8928], ["Ca", 0.5397, 0.5151, 0.4369], ["Ca", 0.1162, 0.4208, 0.6449], ["O", 0.9197, 0.213, 0.5548], ["O", 0.8935, 0.724, 0.6317], ["Ca", 0.7887, 0.0999, 0.5163], ["O", 0.2703, 0.7733, 0.9027], ["Ca", 0.0214, 0.0263, 0.5613], ["Ca", 0.3169, 0.6504, 0.9419], ["O", 0.4314, 0.7284, 0.6768], ["O", 0.6502, 0.6317, 0.9861], ["O", 0.8855, 0.3557, 0.3845], ["Ca", 0.3503, 0.2458, 0.8336], ["Ca", 0.8848, 0.8249, 0.5097], ["Ca", 0.7601, 0.3208, 0.438], ["O", 0.2561, 0.6815, 0.5207], ["Ca", 0.7197, 0.7262, 0.4572], ["Ca", 0.281, 0.8416, 0.7123], ["O", 0.2712, 0.7901, 0.6009], ["O", 0.4999, 0.9674, 0.9048], ["Ca", 0.5154, 0.7645, 0.9012], ["Ca", 0.5265, 0.3306, 0.5], ["Ca", 0.7221, 0.3093, 0.57], ["Ca", 0.4069, 0.7991, 0.4248], ["O", 0.3085, 0.9222, 0.4601], ["O", 0.5922, 0.4699, 0.5344], ["Ca", 0.0427, 0.2618, 0.422], ["Ca", 0.4954, 0.0128, 0.4733], ["O", 0.0682, 0.5254, 0.6918], ["Ca", 0.8194, 0.8897, 0.6103], ["Ca", 0.522, 0.4742, 0.8514], ["Ca", 0.04, 0.2636, 0.7864], ["Ca", 0.0232, 0.2884, 0.5081], ["O", 0.3894, 0.4713, 0.4798], ["Ca", 0.14, 0.0032, 0.6541], ["O", 0.7207, 0.7116, 0.5188], ["O", 0.9609, 0.252, 0.9573], ["O", 0.7217, 0.4993, 0.8345], ["Ca", 0.5718, 0.0954, 0.622], ["Ca", 0.2876, 0.6122, 0.5758], ["Ca", 0.329, 0.3978, 0.9028], ["O", 0.6974, 0.6821, 0.9099], ["Ca", 0.1616, 0.7903, 0.4795], ["O", 0.9823, 0.4832, 0.5098], ["Ca", 0.9819, 0.7649, 0.4045], ["O", 0.5659, 0.3148, 0.4438], ["Ca", 0.0884, 0.7487, 0.6196], ["O", 0.1398, 0.4144, 0.4488], ["O", 0.7782, 0.786, 0.4022], ["Ca", 0.0373, 0.4502, 0.9371], ["O", 0.1785, 0.2722, 0.7425], ["O", 0.6307, 0.1925, 0.531], ["O", 0.394, 0.1743, 0.4912], ["O", 0.7192, 0.3753, 0.9035], ["O", 0.2582, 0.0451, 0.6998], ["O", 0.7169, 0.1796, 0.3953], ["O", 0.8284, 0.9399, 0.5528], ["O", 0.9495, 0.3363, 0.834], ["O", 0.3165, 0.0179, 0.9597], ["Ca", 0.4711, 0.6315, 0.5089], ["Ca", 0.9708, 0.0267, 0.4593], ["Ca", 0.5069, 0.9701, 0.9597], ["O", 0.4337, 0.2155, 0.6], ["O", 0.4066, 0.4621, 0.395], ["O", 0.9826, 0.9978, 0.6173], ["Ca", 0.7472, 0.3135, 0.8503], ["O", 0.0208, 0.5667, 0.3974], ["Ca", 0.8897, 0.4949, 0.799], ["O", 0.1217, 0.1159, 0.9857], ["O", 0.8978, 0.216, 0.4667], ["O", 0.2563, 0.6336, 0.7374], ["Ca", 0.5203, 0.2242, 0.3974], ["Ca", 0.8125, 0.5377, 0.6312], ["O", 0.1751, 0.3595, 0.5456], ["Ca", 0.271, 0.602, 0.6831], ["O", 0.3254, 0.4129, 0.6627], ["O", 0.2516, 0.4342, 0.9577], ["Ca", 0.7431, 0.9853, 0.4122], ["Ca", 0.4847, 0.3767, 0.6316], ["O", 0.8098, 0.4917, 0.574], ["O", 0.0853, 0.9976, 0.9013], ["Ca", 0.5136, 0.168, 0.8986], ["Ca", 0.2914, 0.9698, 0.9033], ["O", 0.9363, 0.3925, 0.7543], ["O", 0.5944, 0.5454, 0.6295], ["O", 0.4714, 0.7718, 0.9594], ["O", 0.1289, 0.8016, 0.6734], ["O", 0.136, 0.2105, 0.6392], ["Ca", 0.6177, 0.5187, 0.9356], ["O", 0.6341, 0.1355, 0.9795]]}, "definitions": "The barrier for holes is the channel's valence edge less the insulator's, and that for electrons is the insulator's conduction edge less the channel's. By our own rule, the glass's valence edge passes over one filled level for every 20 anions, which in oxides usually puts it 0.2 to 0.7 eV under the highest, and with nitrogen can put it further. Its conduction edge passes over up to as many empty levels that are spread over fewer than ten atoms.", "run_times": ["r²SCAN and HSE06 on the channel's crystal in our DFT code (8 atoms): 46 s on 16 vCPUs (Intel Xeon).", "melt, quench and vibrations of the glass with PET-MAD, 6 runs (112 atoms): 1,870 to 2,284 s each on 4 vCPUs (AMD EPYC).", "r²SCAN relaxation of the glass in our DFT code, 6 runs (112 atoms): 133 to 741 s each on 16 vCPUs (AMD EPYC).", "levels of the glass in our DFT code, once with HSE06 and twice with dielectric-dependent PBE0, 6 runs (112 atoms): 326 to 710 s each on 16 vCPUs (AMD EPYC, Intel Xeon).", "melt and quench of the insulator on the channel with PET-MAD, 10 runs (242 atoms): 567 to 1,224 s each on 16 vCPUs (AMD EPYC, Intel Xeon).", "r²SCAN relaxation of the stack in our DFT code, 10 runs (242 atoms): 323 to 1,012 s each on 16 vCPUs (AMD EPYC, Intel Xeon)."]}